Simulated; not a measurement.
{"formula": "Na5Fe3F14", "space_group": "P2_1/c", "property": "lattice thermal conductivity", "of": {"temperature_K": 300}, "method": {"name": "harmonic phonons by finite displacements in r²SCAN+U", "program": "Our DFT code for the forces and phonopy 4.13 for the interpolation, with our own scripts for the force constants and sums", "known_error": "In our tests of r²SCAN, 11 of 136 crystals with a measured structure had an imaginary mode, and in 7 crystals whose lowest mode was at 20i to 73i cm⁻¹, VASP's lay within 9 cm⁻¹ of it."}, "notes": ["Wavevectors q are in the reciprocal axes of the conventional cell.", "The remaining notes are on the crystal's structure and ground state.", "In our tests on five chlorides and bromides, the gap in r²SCAN with a U was up to 1.5 eV too narrow. We have tested no fluoride, whose gap may be several eV too narrow.", "r²SCAN+U can choose the wrong magnetic order, or give one to a crystal that really has none."], "caution": "Some of these results are doubtful; see the notes after them.", "values": {"conductivity_W_per_m_K": null}, "structure": {"cell": {"a": 7.385, "b": 7.293, "c": 12.623, "beta": 124.91}, "sites": [["Na", "2a", 0, 0, 0], ["Na", "4e", 0.0086, 0.2403, 0.735], ["Na", "4e", 0.4942, 0.6913, 0.2517], ["Fe", "2b", 0.5, 0, 0], ["Fe", "2c", 0, 0, 0.5], ["Fe", "2d", 0.5, 0, 0.5], ["F", "4e", 0.1145, 0.6557, 0.1479], ["F", "4e", 0.1455, 0.2138, 0.6063], ["F", "4e", 0.1811, 0.005, 0.8832], ["F", "4e", 0.2525, 0.5789, 0.0007], ["F", "4e", 0.3052, 0.0601, 0.3224], ["F", "4e", 0.4556, 0.5688, 0.6308], ["F", "4e", 0.4927, 0.2524, 0.0551]], "relaxed_in": "r²SCAN+U (U = 2.5 eV on Fe)", "starting_structure": "a measured one from the Crystallography Open Database"}, "ground_state": {"method": "r²SCAN+U", "program": "our DFT code", "energy_above_hull_meV_per_atom": 9, "magnetic_order": "ferrimagnetic", "kind_of_order_is_decided_in_this_method": false}, "notes_on_the_results": {"notes": ["No conductivity was calculated, since the Boltzmann equation needs every phonon to be real.", "There are imaginary modes at 8 of the 8 wavevectors that were calculated. The lowest calculated mode is 48i cm⁻¹ at q = (0, 1/2, 0). It has 71% of its kinetic energy on Na and 28% on F. Na moves furthest. So the crystal would distort at 0 K, unless zero-point motion prevents it. Heat can make such a structure stable, which harmonic phonons can't show.", "The remaining notes are on the crystal's structure and ground state.", "The magnetic order is undecided, since the lowest states are too close to rank with confidence."]}, "run_times": {"this_property": ["Our DFT code, r²SCAN+U single point, 311 runs (spin-polarised): from 22 s (44 atoms, 32 k-points) to 3.2 min (88 atoms, 16 k-points) on 16 vCPUs, summing to 6.6 h.", "Our DFT code, PBEsol+U single point, 2 runs (44 atoms, spin-polarised): 12 s (18 k-points) and 30 s (72 k-points) on 16 vCPUs (AMD EPYC).", "Our DFT code, PBEsol+U relaxation (44 atoms, 18 k-points, spin-polarised, 5 steps): 40 s on 16 vCPUs (Intel Xeon).", "Our DFT code, PBEsol+U single point with band energies, 2 runs (44 atoms, 72 k-points, spin-polarised): 18 s (bands at 5 k-points) and 47 s (bands at 55 k-points) on 16 vCPUs (AMD EPYC).", "Our DFT code, PBEsol+U DFPT permittivity and Born charges with their ground state (44 atoms, 36 k-points, further k-points of its own for the field's response, spin-polarised): 3.8 min on 16 vCPUs (Intel Xeon).", "phonopy, phonon spectrum and thermal properties from given force constants (44 atoms): 19 s on 4 vCPUs (AMD EPYC).", "phonopy, phonon density of states from given force constants (44 atoms): 5 s on 4 vCPUs (AMD EPYC).", "Together these used 107 vCPU-hours."]}}